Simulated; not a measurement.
{"formula": "ZnInGaTe4", "space_group": "I-4", "property": "piezoelectric response", "method": {"name": "r²SCAN+rVV10, from the Berry phases and stresses of strained cells, the Born charges and the vibrations at Γ, at 0 K, with the response to a field in r²SCAN", "program": "dft", "known_error": "In our tests of r²SCAN on three crystals like wurtzite, d₃₃ was 2 to 20% from the measured one, and a soft crystal's coefficients, or those whose electrons' and atoms' parts largely cancel, can be much further off."}, "notes": ["The coefficients are the independent ones of one domain, in Voigt's notation, with x along a and y in the plane of a and b. e is for a held strain, and d for a free crystal. Both change sign in the inverted crystal.", "The values leave out spin–orbit coupling.", "The remaining notes are on the crystal's structure and ground state.", "The gap in r²SCAN+rVV10 is typically 20 to 30% too narrow, by our tests.", "With spin–orbit coupling a gap in r²SCAN+rVV10 is usually too narrow, so it needn't be nearer the real one than the gap without."], "caution": "Some of these results are doubtful; see the notes after them.", "values": {"largest_longitudinal_e_C_per_m2": 0.12, "largest_longitudinal_d_pC_per_N": 2.3, "largest_shear_d_pC_per_N": 4.6, "size_of_hydrostatic_d_pC_per_N": 0.0, "largest_longitudinal_g_mV_m_per_N": 22.0, "largest_thickness_coupling_k2_percent": 0.2, "largest_shear_thickness_coupling_k2_percent": 0.5, "largest_clamped_film_e31f_C_per_m2": 0.11, "largest_harvesting_figure_GPa": 0.13, "e_C_per_m2": {"e14": 0.11, "e15": 0.04, "e31": 0.01, "e36": 0.09}, "d_pC_per_N": {"d14": 4.3, "d15": 1.6, "d31": 0.5, "d36": 2.7}, "elastic_constants_GPa": {"C11": 53.0, "C12": 31.1, "C13": 24.6, "C33": 50.0, "C44": 24.7, "C66": 32.0, "C16": 0.8}}, "structure": {"cell": {"a": 6.017, "c": 12.229}, "sites": [["Zn", "2a", 0, 0, 0], ["In", "2c", 0, 0.5, 0.25], ["Ga", "2b", 0, 0, 0.5], ["Te", "8g", 0.2199, 0.2763, 0.6276]], "relaxed_in": "r²SCAN+rVV10", "starting_structure": "a calculated one, made by putting other elements into a structure from the Materials Project or the Crystallography Open Database and relaxing it with the learned potential PET-OMat"}, "ground_state": {"method": "r²SCAN+rVV10", "program": "dft", "energy_above_hull_meV_per_atom": 3, "magnetic_order": "none"}, "notes_on_the_results": {"notes": ["The longitudinal e is largest in size along (x, y, z) = (0.66, 0.49, 0.58), at +0.12 C/m². Of that, −0.53 comes from the electrons with the atoms held, and +0.65 from the atoms' shifts.", "A plate's most nearly longitudinal thickness vibration has a coupling k² of up to 0.2%, with the plate's normal along (x, y, z) = (0.66, 0.44, 0.60). Along it, the static permittivity with the cell held is 11.8, and the stiffness against stretching is 70 GPa. A shear thickness vibration's k² is up to 0.5%, with the normal along (x, y, z) = (0.82, 0.57, 0.00). Its motion is along (x, y, z) = (0.00, 0.00, 1.00), with an e of 0.11 C/m² in size and a stiffness at zero field of 24.7 GPa. The static permittivity along that normal is 11.7.", "In a film that its substrate holds in the plane, the transverse coefficient e₃₁,f, which is the charge on its faces for a stretch in the plane, is up to 0.11 C/m² in size, with the film's normal along (x, y, z) = (0.15, 0.99, 0.08). With that normal, e₃₁,f is +0.11 C/m² for a stretch along (x, y, z) = (0.69, −0.16, 0.70), against −0.11 for one across that. Of the +0.11, −0.43 comes from the electrons with the atoms held, and +0.54 from the atoms' shifts. The harvesting figure e₃₁,f²/ε is up to 0.13 GPa, with the normal along (x, y, z) = (0.15, 0.99, 0.08), where the film's relative permittivity is 11.7.", "In size, the largest longitudinal d is 2.3 pC/N, along (x, y, z) = (0.67, 0.47, 0.58). The largest voltage coefficient g of a plate with electrodes on its faces, which is d over the free crystal's permittivity, both along its normal, is 22.0 mV m/N, along (x, y, z) = (0.67, 0.47, 0.57). The largest shear coefficient of any cut is 4.6 pC/N in size, with the field along (x, y, z) = (0.17, 0.98, 0.00), and the shear in the plane normal to the field. The crystal isn't polar, so an equal pressure on all sides gives no polarisation.", "The electrons' and the atoms' parts largely cancel, so e and the figures that follow from it are rough."]}, "run_times": {"this_property": ["r²SCAN+rVV10 finite-difference Γ-point phonons with their ground state (7 atoms, 5×5×5 k-mesh): 6 s on one H100 GPU.", "r²SCAN DFPT permittivity and Born charges with their ground state (7 atoms, 5×5×5 k-mesh, 8×8×8 k-mesh for the density and further k-points of its own for the field's response): 2.3 min on 4 vCPUs (AMD EPYC 9R45).", "r²SCAN+rVV10 single point with Berry-phase polarisation, 3 runs (7 atoms, 6×6×6 k-mesh): 15 to 97 s each on 4 vCPUs, summing to 2.4 min.", "r²SCAN+rVV10 single point with Berry-phase polarisation, 2 runs (7 atoms, 6×6×6 k-mesh): 8 s each on 16 vCPUs (AMD EPYC).", "Together these used 23 vCPU-minutes and 6 s of an H100."]}}